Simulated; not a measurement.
{"formula": "ZnIn2Te3Se", "space_group": "P1", "property": "Pockels effect", "method": {"name": "r²SCAN perturbation theory for χ⁽²⁾, the Raman tensors and the Born charges, and r²SCAN+rVV10 finite displacements for the vibrations at Γ, in a clamped cell at 0 K and at low optical frequency", "program": "The DFT code, with our own scripts for combining those by Veithen, Gonze and Ghosez's formula", "known_error": "In our tests on three crystals whose gaps in r²SCAN are under 1.5 eV, CdSe's r was 0.9 times the measured one, GaAs's 1.4 times, and CuCl's had the wrong sign."}, "notes": ["r is in Voigt's notation, with x along a, y along b and z normal to both. Symmetry gives the entries that aren't listed, and all change sign in the inverted crystal.", "Each largest value is over all polarisations of the light and directions of the field. The field's sense, which isn't given, is the one that makes r positive, and its parts' signs follow that.", "A field E changes the refractive index n by −n³rE/2.", "The electrons' and the ions' parts are given for the six largest entries only.", "The values leave out spin–orbit coupling.", "The remaining notes are on the crystal's structure and ground state.", "The gap in r²SCAN+rVV10 is typically 20 to 30% too narrow, by our tests.", "With spin–orbit coupling a gap in r²SCAN+rVV10 is usually too narrow, so it needn't be nearer the real one than the gap without."], "structure": {"cell": {"a": 6.047, "b": 6.06, "c": 7.409, "alpha": 65.96, "beta": 65.98, "gamma": 89.43}, "sites": [["Zn", "1a", 0, 0, 0], ["In", "1a", 0.2355, 0.7572, 0.4841], ["In", "1a", 0.4818, 0.5195, 0.9975], ["Te", "1a", 0.393, 0.3567, 0.7263], ["Te", "1a", 0.6425, 0.1416, 0.2621], ["Te", "1a", 0.8585, 0.9348, 0.7283], ["Se", "1a", 0.0877, 0.6283, 0.247]], "relaxed_in": "r²SCAN+rVV10", "starting_structure": "a calculated one from the Open Quantum Materials Database"}, "values": {"largest_r_pm_per_V": 7.26, "largest_n3r_pm_per_V": 180, "largest_n3r_over_the_permittivity_along_the_field_pm_per_V": 15.5, "of_the_largest_r": {"light_polarised": "at θ = 58° from z and φ = −41° from x", "field": "at θ = 43° from z and φ = −43° from x", "electrons_part_pm_per_V": 6.16, "ions_part_pm_per_V": 1.11, "clamped_permittivity_along_the_field": 11.6, "vibrations_that_give_most": [{"frequency_cm-1": 85, "part_pm_per_V": 1.27, "kinetic_energy": "45% on Te, 40% on In and 14% on Se"}, {"frequency_cm-1": 160, "part_pm_per_V": -0.62, "kinetic_energy": "54% on Te and 43% on In"}, {"frequency_cm-1": 197, "part_pm_per_V": 0.46, "kinetic_energy": "49% on Se and 35% on Zn"}]}, "r_pm_per_V": {"r63": 5.53, "r52": 5.03, "r41": 4.89, "r13": -1.05, "r53": -0.86, "r51": -0.67, "r31": -0.51, "r11": -0.48, "r23": -0.48, "r32": 0.47, "r33": -0.42, "r22": 0.3, "r21": 0.3, "r62": 0.26, "r42": 0.24, "r43": 0.22, "r12": 0.05, "r61": 0.04}, "electrons_parts_pm_per_V": {"r63": 4.61, "r52": 4.68, "r41": 4.67, "r13": -0.5, "r53": -0.37, "r51": -0.63}, "ions_parts_pm_per_V": {"r63": 0.92, "r52": 0.35, "r41": 0.22, "r13": -0.54, "r53": -0.49, "r51": -0.04}, "refractive_indices_for_light_polarised": {"at θ = 50° from z and φ = −134° from x": 2.817, "at θ = 43° from z and φ = 19° from x": 2.914, "at θ = 76° from z and φ = 124° from x": 2.936}}, "ground_state": {"method": "r²SCAN+rVV10", "program": "dft", "energy_above_hull_meV_per_atom": 9, "magnetic_order": "none"}, "notes_on_the_results": {"notes": ["The electrons' response keeps r²SCAN's own gap, which is about 1.3 eV on its k-mesh, though a mesh can miss the band edges. The cell is clamped, as above its acoustic resonances, so the part that a piezoelectric strain adds is left out.", "The product n³r is largest for about the same light and field as r.", "The ratio of n³r to the clamped permittivity along the field is largest for about the same light and field as r."]}, "run_times": {"this_property": ["r²SCAN DFPT Raman tensors and χ⁽²⁾ with their ground state (7 atoms, 48 k-points, 567-point k-mesh for the density and further k-points of its own for the field's response): 16 min on 16 vCPUs (AMD EPYC).", "r²SCAN+rVV10 finite-difference Γ-point phonons with their ground state (7 atoms, 120 k-points): 3.6 min on 16 vCPUs (Intel Xeon).", "r²SCAN DFPT permittivity and Born charges with their ground state (7 atoms, 120 k-points, 448-point k-mesh for the density and further k-points of its own for the field's response): 2.9 min on 16 vCPUs (AMD EPYC).", "Together these used 5.9 vCPU-hours."]}}